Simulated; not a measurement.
{"formula": "YMn2Pd9", "space_group": "P4/mmm", "property": "electric field gradients and quadrupole couplings", "method": {"name": "r²SCAN", "program": "our DFT code", "known_error": "In our tests on 74 crystals, none a known magnet or with a U, 83 quadrupole couplings lay typically 10% from the measured ones, but small ones can be far off, and in four salts with nearly degenerate d orbitals Fe's Mössbauer splittings were mostly 1.6 to 3 times too large."}, "notes": ["The gradients are for atoms at rest. Vzz is the tensor's principal value of largest size. A coupling is the size of eQVzz/h, for the isotope's tabulated quadrupole moment Q (Stone, IAEA, INDC(NDS)-0833, 2021). A site's number counts its element's sites in the structure's order.", "The gradients are those of the magnetic state, whose order, uneven filling of the orbitals or slight distortion can give a site a gradient or an asymmetry that the structure's symmetry forbids. Where it makes a site's atoms differ, the largest is given. An NQR line leaves out the hyperfine field of that order, which would split it.", "The remaining notes are on the crystal's structure and ground state.", "r²SCAN can give a metal moments that are too large, or that the real one lacks, and can choose the wrong order."], "caution": "Some of these results are doubtful; see the notes after them.", "values": {"sites": {"Y": {"Vzz_1e21_V_per_m2": -0.68, "asymmetry": 0.0}, "Mn": {"Vzz_1e21_V_per_m2": -0.2, "asymmetry": 0.0, "Vzz_axis": "along c", "isotope": "55Mn", "quadrupole_coupling_size_MHz": 1.56, "highest_NQR_line_MHz": 0.469}, "Pd1": {"Vzz_1e21_V_per_m2": -12.6, "asymmetry": 0.0, "isotope": "105Pd", "quadrupole_coupling_size_MHz": 202, "highest_NQR_line_MHz": 60.5}, "Pd2": {"Vzz_1e21_V_per_m2": -2.65, "asymmetry": 0.12, "isotope": "105Pd", "quadrupole_coupling_size_MHz": 42.2, "highest_NQR_line_MHz": 12.6}, "Pd3": {"Vzz_1e21_V_per_m2": -1.67, "asymmetry": 0.0, "isotope": "105Pd", "quadrupole_coupling_size_MHz": 26.7, "highest_NQR_line_MHz": 8.01}, "Pd4": {"Vzz_1e21_V_per_m2": -6.18, "asymmetry": 0.32, "isotope": "105Pd", "quadrupole_coupling_size_MHz": 98.7, "highest_NQR_line_MHz": 29.0}}}, "structure": {"cell": {"a": 3.987, "c": 11.809}, "sites": [["Y", "1a", 0, 0, 0], ["Mn", "2g", 0, 0, 0.3406], ["Pd", "1c", 0.5, 0.5, 0], ["Pd", "2e", 0, 0.5, 0.5], ["Pd", "2h", 0.5, 0.5, 0.3388], ["Pd", "4i", 0, 0.5, 0.1791]], "relaxed_in": "r²SCAN", "starting_structure": "a calculated one from the Alexandria database"}, "ground_state": {"method": "r²SCAN", "program": "our DFT code", "energy_above_hull_meV_per_atom": 18, "magnetic_order": "antiferromagnetic"}, "notes_on_the_results": {"notes": ["By Löwdin's projections, Mn's d orbitals hold 5.41 electrons, and dxy + dx²−y² − (dxz + dyz)/2 − dz² is 0.00, with z along the axis of Vzz. These counts move charge from anions to cations, so they compare only between sites with like neighbours, and to about 0.03 electron. A positive imbalance makes Vzz more positive, but uneven p orbitals, which aren't counted, often outweigh it.", "The gradient at Pd1, Pd2, Pd3 and Pd4 is what is left of large parts that cancel. In our repeats of gradients over 0.3 × 10²¹ V/m² that passed our other checks, our DFT code's and VASP's sizes differed by over a quarter at 3 of 36 sites of Pd and 12 of 55 of Pt.", "At Y, Pd1, Pd2, Pd3 and Pd4, a coarser mesh of k-points may change the gradient by up to a quarter, or by 0.04 × 10²¹ V/m² where it is small."]}, "run_times": {"this_property": ["Our DFT code, r²SCAN single point with electric field gradients, 2 runs (24 atoms, spin-polarised): 41 s (324 k-points) and 56 s (484 k-points) on 16 vCPUs (AMD EPYC).", "Our DFT code, r²SCAN single point (24 atoms, 324 k-points, spin-polarised): 57 s on 16 vCPUs (AMD EPYC).", "Together these used 41 vCPU-minutes."]}}